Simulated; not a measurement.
{"formula": "Fe0.75Cu2.25Sn", "space_group": "P6_3/mmc", "property": "random alloy", "of": {"alloy": "(Fe1-xCux)3Sn", "x": 0.75}, "method": {"name": "r²SCAN on a special quasirandom cell of 64 atoms, at 0 K and without the entropy of mixing", "program": "The DFT code, and icet 4.0 for the arrangement", "known_error": "We have no test on such alloys, and in our tests on eight alloys of two metals, the mixing energy missed the measured or fitted one by 17 meV per atom on average, and by 48 in Cu–Au."}, "notes": ["In our tests on metals, r²SCAN made strong magnets' moments 14% too large on average, and gave moments to many that have no magnetic order, which can also shift a mixing energy.", "The distances are means over each shared site's 12 nearest atoms.", "r²SCAN puts the magnetic metals Cr, Fe and Co too low in energy beside many of their compounds, so one that has been made can seem unstable, most of all where that element is among its competing phases. In our tests, the formation energies of CoSb, Co₂P, Zr₂Co, HfCo₂, FeGe, FeSi and Cr₃Si lay about 0.1 to 0.2 eV per atom above measured ones, but those of Pt's alloys with Cr or Fe (CrPt₃, FePt, FePt₃ and Fe₃Pt) lay about as far below. r²SCAN puts grey tin, the reference for Sn, about 0.1 eV per atom too far below white tin, the metal (against the real difference in Mehl et al., arXiv:2010.07168). So a metal's formation energy can be about 0.1 eV too high for each Sn atom, as our fit to measured intermetallics also finds, with a wide scatter. That changes its energy above the hull only where elemental Sn is a competing phase."], "values": {"mixing_energy_meV_per_atom": 65.5, "interaction_parameter_eV_per_shared_site": 0.466, "formation_energy_eV_per_atom": 0.101, "net_spin_moment_μB_per_atom": 0.52, "mean_sizes_of_spin_moments_in_atomic_spheres_μB": {"Fe": 2.82}, "density_g_per_cm3": 8.9, "volume_Å3_per_atom": 14.16, "volume_above_vegards_law_percent": 0.7, "mean_nearest_neighbour_distances_Å": {"Fe–Fe": 2.59, "Fe–Cu": 2.72, "Fe–Sn": 2.76, "Cu–Cu": 2.68, "Cu–Sn": 2.75}}, "structure": {"cell": {"a": 5.521, "c": 4.292}, "sites": [[{"Fe": 0.25, "Cu": 0.75}, "6h", 0.8444, 0.6888, 0.25], ["Sn", "2c", "1/3", "2/3", 0.25]], "relaxed_in": "r²SCAN", "starting_structure": "one between the relaxed Fe3Sn and Cu3Sn, both begun in the structure of Fe3Sn, which is a measured one from the Crystallography Open Database"}, "ground_state": {"method": "r²SCAN", "program": "dft", "energy_above_hull_meV_per_atom": 101}, "notes_on_the_results": {"notes": ["Among measured and predicted phases the hull is of Cu, Sn and Fe, and lies 36 meV per atom below the end members in this structure, from which the mixing energy is taken.", "The mixing energy takes the end members on their usual meshes, and would be 63.9 meV per atom with them on the cell's own k-points. In our tests on small cells of metals, the k-points left errors of up to 4 meV per atom in the mixing energy.", "The cell's spins were started in the ferromagnetic order that was found for Fe3Sn. No other start was tried, so a lower state may exist, and a real alloy's spins may be disordered. The mixing energy is taken from each end member's own lowest state, which for Cu3Sn has no moments.", "The structure is the supercell's average, in Fe3Sn's symmetry, and the atoms lie up to 0.24 Å from its sites. A learned potential took the relaxation's first steps, and DFT finished it.", "The formation energy is relative to fcc Cu, ferromagnetic bcc Fe and grey Sn."]}, "run_times": {"this_property": ["r²SCAN single point, 8 runs (8 atoms): from 5 s (150 k-points, spin-polarised) to 25 s (441 k-points, spin-polarised, light settings) on 4 vCPUs, summing to 94 s.", "r²SCAN single point, 6 runs (16 atoms, spin-polarised): from 6 s (245 k-points, light settings) to 17 s (216 k-points, light settings) on 16 vCPUs, summing to 70 s.", "r²SCAN relaxation, 4 runs (spin-polarised): from 16 s (8 atoms, 441 k-points, 6 steps) to 62 s (16 atoms, 168 k-points, 6 steps) on 4 vCPUs (Intel Xeon), summing to 2.9 min.", "r²SCAN single point (8 atoms, 441 k-points, spin-polarised, light settings): 50 s on 4 vCPUs (Intel Xeon).", "r²SCAN single point with band energies (8 atoms, 972 k-points, bands at 166 k-points, spin-polarised): 10 s on 16 vCPUs (AMD EPYC).", "r²SCAN single point with density of states (8 atoms, 189 k-points, 1,512-point k-mesh for the density of states, spin-polarised): 22 s on 4 vCPUs (Intel Xeon Platinum 8488C).", "r²SCAN+SOC single point with density of states (8 atoms, 189 k-points, 1,512-point k-mesh for the density of states): 7.7 min on 4 vCPUs (Intel Xeon 6975P-C).", "The learned potential PET-MAD, first guess at the structure, which DFT may not use (8 atoms): 9 s on 4 vCPUs (AMD EPYC).", "r²SCAN single point, 7 runs (8 atoms): from 8 s (441 k-points, light settings) to 57 s (1,000 k-points, spin-polarised) on 4 vCPUs (Intel Xeon), summing to 2.3 min.", "r²SCAN single point (64 atoms, 5×5×5 k-mesh, spin-polarised): 13 min on 16 vCPUs (AMD EPYC).", "r²SCAN relaxation (8 atoms, 441 k-points, 4 steps): 12 s on 4 vCPUs (Intel Xeon).", "r²SCAN relaxation, 2 runs: 8 s (8 atoms, 972 k-points, 4 steps) and 18 min (64 atoms, 4×4×4 k-mesh, spin-polarised, 6 steps) on 16 vCPUs.", "r²SCAN single point with band energies (8 atoms, 441 k-points, bands at 166 k-points): 25 s on 4 vCPUs (Intel Xeon).", "The learned potential PET-OMat, relaxations of the shaken end members, with the choice of their supercell (64 atoms): 20 s on 4 vCPUs (AMD EPYC).", "icet and the learned potential PET-OMat, search for a special quasirandom structure, and its relaxation to start DFT from (64 atoms): 43 s on 4 vCPUs (AMD EPYC).", "Together these used 9.8 vCPU-hours.", "Of these, the runs added for a random alloy's supercell (methods run: r²SCAN, a learned potential) used 9.3 vCPU-hours.", "A calculation may also rest on runs that weren't added for it.", "Its runs, timed or not, include those on its pure end members."]}}